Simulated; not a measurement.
{"formula": "C10H22N4S2", "space_group": "P2_1/c", "property": "relaxed structure and formation energy", "method": {"name": "r²SCAN+rVV10", "program": "dft", "known_error": "On molecular and organic crystals with hydrogen in our tests, none with a Hubbard U, it put 14 formation energies 0.1 eV per atom below their measured enthalpies, and made volumes 5% too small, on average. Its competing phases and elements may have used any of our builds. Put on one zero, their energies agreed within 0.13 meV per atom in nine of ten, but about one magnetic run in fifty ended in another state."}, "notes": ["A learned potential took the relaxation's first steps, and DFT finished it. No distortion of lower symmetry was looked for, except any that an order of spins or orbitals brings, so the crystal may be unstable against one.", "The hull is built from a list of measured and predicted phases of these elements, in the same method. Most of those were relaxed by a learned potential and then loosely by DFT, which in a few left the potential's cell as it was.", "The formation energy leaves out zero-point energy, which matters with so much hydrogen.", "The cohesive energy is relative to free atoms, and not to free molecules.", "An organic compound can lie far above the hull and still keep, since its bonds change only over high barriers.", "The groups are judged by their atoms' distances, and leave out bonds to metals.", "A label such as C1 counts that element's sites, in the structure's order.", "The formation energy is relative to graphite, H₂ molecules, N₂ molecules and orthorhombic S₈.", "Our list of phases has no other structure of this formula, so none was compared.", "In a crystal of molecules, the gap in r²SCAN+rVV10 was typically 35 to 45% narrower than by G₀W₀ in our tests."], "values": {"formation_energy_eV_per_atom": -0.099, "energy_above_hull_meV_per_atom": 170, "cohesive_energy_eV_per_atom": 4.15, "band_gap_eV": 4.46, "gap_is_direct": false, "least_direct_gap_eV": 4.47, "density_g_per_cm3": 1.23, "volume_Å3_per_atom": 9.31, "magnetic_order": "none", "covalent_groups_of_non_metals_per_formula_unit": {"C8H22N2": 1, "CNS": 2}, "dimensions_of_bonding": 0, "is_polar": false, "nearest_neighbours_Å": {"C–H": 1.09, "C–N": 1.18, "C–S": 1.63}, "neighbours": {"C1": "2 H at 1.09 Å (109° apart), 1 N at 1.51 Å and 1 C at 1.51 Å (N–C–C 112°)", "C2": "1 N at 1.18 Å and 1 S at 1.63 Å (N–C–S 179°)", "C3, C4 and C5": "3 H at 1.09 Å and 1 N at 1.50 Å", "H1, H2, H3, H4, H5, H6, H7, H8, H9, H10 and H11": "1 C at 1.09 Å", "N1": "4 C (3 at 1.50 and 1 at 1.51 Å)", "N2": "1 C at 1.18 Å", "S": "1 C at 1.63 Å"}, "lowest_mixture_of_other_formulas": [{"formula": "(NH4)2S", "space_group": "Fm-3m", "share_of_atoms": 0.579, "formation_energy_eV_per_atom": -0.377, "structure_is_from": "OQMD"}, {"formula": "C", "share_of_atoms": 0.224}, {"formula": "CH4", "space_group": "I-43m", "share_of_atoms": 0.197, "formation_energy_eV_per_atom": -0.258, "structure_is_from": "the Materials Project"}], "energy_above_that_mixture_meV_per_atom": 170}, "structure": {"cell": {"a": 8.872, "b": 7.723, "c": 12.696, "beta": 125.59}, "sites": [["C", "4e", 0.0398, 0.0799, 0.4902], ["C", "4e", 0.136, 0.537, 0.6997], ["C", "4e", 0.3083, 0.2473, 0.5503], ["C", "4e", 0.3228, 0.0736, 0.7168], ["C", "4e", 0.3268, 0.5671, 0.0461], ["H", "4e", -0.002, 0.198, 0.5139], ["H", "4e", 0.0011, 0.089, 0.3916], ["H", "4e", 0.2476, 0.253, 0.4471], ["H", "4e", 0.2538, 0.174, 0.7346], ["H", "4e", 0.2562, 0.1455, 0.0764], ["H", "4e", 0.2682, 0.5631, 0.9433], ["H", "4e", 0.2914, 0.6878, 0.0711], ["H", "4e", 0.2936, 0.5538, 0.2375], ["H", "4e", 0.4591, 0.2471, 0.6091], ["H", "4e", 0.4718, 0.0951, 0.7721], ["H", "4e", 0.4766, 0.5496, 0.1053], ["N", "4e", 0.2486, 0.0808, 0.5764], ["N", "4e", 0.2541, 0.6308, 0.7182], ["S", "4e", 0.0238, 0.5954, 0.3228]], "relaxed_in": "r²SCAN+rVV10", "before_relaxation": {"source": "a measured one from the Crystallography Open Database", "space_group": "P2_1/c", "cell": {"a": 9.079, "b": 7.849, "c": 12.866, "beta": 125.67}, "sites": [["C", "4e", 0.0386, 0.0797, 0.4907], ["C", "4e", 0.1434, 0.5394, 0.7032], ["C", "4e", 0.301, 0.2451, 0.5489], ["C", "4e", 0.3183, 0.0743, 0.7147], ["C", "4e", 0.3194, 0.5646, 0.0447], ["H", "4e", 0.0004, 0.1891, 0.5178], ["H", "4e", 0.0044, 0.0888, 0.3968], ["H", "4e", 0.2456, 0.2473, 0.4502], ["H", "4e", 0.2469, 0.1677, 0.7283], ["H", "4e", 0.2535, 0.1528, 0.0759], ["H", "4e", 0.2614, 0.5597, 0.9456], ["H", "4e", 0.2895, 0.6822, 0.069], ["H", "4e", 0.2937, 0.5478, 0.2365], ["H", "4e", 0.4446, 0.2457, 0.6072], ["H", "4e", 0.4595, 0.0947, 0.7644], ["H", "4e", 0.4606, 0.5411, 0.0984], ["N", "4e", 0.2437, 0.0809, 0.5754], ["N", "4e", 0.259, 0.6308, 0.7216], ["S", "4e", 0.0143, 0.5915, 0.3198]]}}, "measured": ["Measured at 123 K: a = 9.079 Å, b = 7.849 Å, c = 12.866 Å and β = 125.67° (Wolstenholme et al., Physical Chemistry Chemical Physics, 2008; COD 7202465). The relaxed volume is 5.0% smaller. In the measured cell, the relaxed fractional coordinates put every atom but H within 0.08 Å of its measured place, and every H within 0.14 Å. A measured place of H is often rough, above all where it was found with X-rays, which hardly see H and put it too near the atom that it is bonded to."], "notes_on_the_results": {"notes": ["Its volume ends 5% smaller than in the measured structure from which it began. The calculation leaves out thermal and zero-point expansion.", "The strongest bonds, judged by their lengths, form separate C₈H₂₂N₂ and SCN groups, and the shortest contact between those is H–N at 2.37 Å. Between atoms other than H it is C–N at 3.28 Å.", "No moments survive from a start with parallel spins.", "The band gap is indirect, from Γ to a point near k = (0.29, 0, −0.03). At their nearest, the two edges' k-points lie 0.24 Å⁻¹ apart. The least direct gap lies at a point near k = (0.28, 0, −0.01). Here k is in the reciprocal axes of the conventional cell."]}, "run_times": {"relaxation_and_ground_state": ["The learned potential PET-MAD, first guess at the structure, which DFT may not use (76 atoms): 30 s on 4 vCPUs (AMD EPYC).", "r²SCAN+rVV10 single point (76 atoms, 18 k-points, spin-polarised): 20 s on 16 vCPUs (Intel Xeon).", "r²SCAN+rVV10 relaxation, 2 runs (76 atoms): 23 s (60 k-points, 2 steps) and 29 s (18 k-points, 10 steps) on 16 vCPUs (Intel Xeon).", "r²SCAN+rVV10 single point with band energies, 3 runs (76 atoms, 18 k-points): from 9 s (bands at 10 k-points) to 19 s (bands at 44 k-points) on 16 vCPUs (Intel Xeon), summing to 44 s.", "Together these used 33 vCPU-minutes."]}}